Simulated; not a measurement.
{"formula": "CdIn2SiAs4", "space_group": "I-42m", "property": "Seebeck coefficient against doping and temperature", "of": {"carriers": "electrons"}, "method": {"name": "Boltzmann equation at a constant relaxation time, on HSE06's bands with spin–orbit coupling, as our own script fitted them to its levels and r²SCAN's", "program": "The DFT code and BoltzTraP2 26.3.1", "known_error": "In our tests on 16 doped crystals with gaps under 1 eV in r²SCAN, it missed 66 measured coefficients by 20 μV/K in the median, and nine in ten by under 70."}, "notes": ["BoltzTraP2 interpolated the bands from 183 k-points that symmetry leaves distinct, and misses further points near the edges by about 2 meV.", "Each mass is that of one parabolic band with as many electrons and the same conductivity or Seebeck coefficient.", "The values without an axis are for grains of all orientations side by side.", "While one sign of carrier conducts, the coefficient depends on how the relaxation time changes with energy, and not on its length. The second set of values has scattering in proportion to the density of states, which in doped crystals missed measurements by more, nearly always falling short, and sometimes had the wrong sign.", "Doping only moves the Fermi level in the static crystal's bands, which is crude at 10²¹ per cm³. Phonon drag and polarons are left out, and whether the crystal can be so doped or so heated isn't calculated."], "caution": "Some of these results are doubtful; see the notes after them.", "structure": {"cell": {"a": 5.989, "c": 11.529}, "sites": [["Cd", "2a", 0, 0, 0], ["In", "4d", 0, 0.5, 0.25], ["Si", "2b", 0, 0, 0.5], ["As", "8i", 0.2292, 0.2292, 0.3838]], "relaxed_in": "r²SCAN+rVV10", "starting_structure": "a calculated one from the Alexandria database"}, "values": {"net_doping_per_cm3": [1e+18, 1e+19, 1e+20, 1e+21], "seebeck_coefficient_microvolt_per_K": {"300 K": [-154, -47, null, null], "600 K": [-240, -92, null, null], "900 K": [-297, -132, null, null]}, "seebeck_coefficient_with_scattering_by_density_of_states_microvolt_per_K": {"300 K": [-106, -17, null, null], "600 K": [-179, -40, null, null], "900 K": [-229, -67, null, null]}, "seebeck_coefficient_by_axis_microvolt_per_K": {"a": {"300 K": [-155, -47, null, null], "600 K": [-240, -92, null, null], "900 K": [-298, -134, null, null]}, "c": {"300 K": [-154, -46, null, null], "600 K": [-238, -90, null, null], "900 K": [-295, -130, null, null]}}, "conductivity_over_relaxation_time_1e18_per_ohm_m_s": {"300 K": [0.4, 3.1, null, null], "600 K": [0.36, 2.9, null, null], "900 K": [0.32, 2.7, null, null]}, "conductivity_over_relaxation_time_by_axis_1e18_per_ohm_m_s": {"a": {"300 K": [0.4, 3.1, null, null], "600 K": [0.36, 3.0, null, null], "900 K": [0.33, 2.8, null, null]}, "c": {"300 K": [0.38, 2.9, null, null], "600 K": [0.34, 2.8, null, null], "900 K": [0.31, 2.6, null, null]}}, "undoped_seebeck_coefficient_microvolt_per_K": {"600 K": -592, "900 K": -386}, "undoped_seebeck_coefficient_with_scattering_by_density_of_states_microvolt_per_K": {"600 K": -773, "900 K": -500}, "undoped_seebeck_coefficient_by_axis_microvolt_per_K": {"a": {"600 K": -606, "900 K": -399}, "c": {"600 K": -562, "900 K": -359}}, "undoped_conductivity_over_relaxation_time_1e18_per_ohm_m_s": {"600 K": 0.00035, "900 K": 0.015}, "undoped_conductivity_over_relaxation_time_by_axis_1e18_per_ohm_m_s": {"a": {"600 K": 0.00035, "900 K": 0.015}, "c": {"600 K": 0.00034, "900 K": 0.014}}, "undoped_carriers_of_each_sign_per_cm3": {"600 K": 830000000000000.0, "900 K": 3.9e+16}, "fermi_level_above_the_conduction_band_bottom_eV": {"300 K": [0.04, 0.22, null, null], "600 K": [0.0, 0.21, null, null], "900 K": [-0.06, 0.18, null, null]}, "conductivity_mass_in_electron_masses": {"300 K": [0.071, 0.092, null, null], "600 K": [0.079, 0.096, null, null], "900 K": [0.088, 0.1, null, null]}, "seebeck_mass_in_electron_masses": {"300 K": [0.064, 0.073, null, null], "600 K": [0.067, 0.075, null, null], "900 K": [0.072, 0.079, null, null]}, "highest_power_factor_over_relaxation_time_1e10_W_per_m_K2_s": {"300 K": 0.96, "600 K": 2.6, "900 K": 5.0}, "doping_at_that_power_factor_per_cm3": {"300 K": 1e+18, "600 K": 4e+18, "900 K": 5e+19}, "seebeck_coefficient_at_that_power_factor_microvolt_per_K": {"300 K": -132, "600 K": -136, "900 K": -71}, "with_a_coefficient_of_at_least_100_microvolt_per_K": {"highest_power_factor_over_relaxation_time_1e10_W_per_m_K2_s": {"900 K": 4.8}, "doping_at_that_power_factor_per_cm3": {"900 K": 1e+19}, "seebeck_coefficient_at_that_power_factor_microvolt_per_K": {"900 K": -130}}, "gap_of_these_bands_eV": 0.94}, "ground_state": {"method": "r²SCAN+rVV10", "program": "dft", "energy_above_hull_meV_per_atom": 4, "magnetic_order": "none"}, "notes_on_the_results": {"notes": ["The bands are r²SCAN's, corrected by a fit to HSE06's own levels at 42 k-points. Near the edges the fit misses a point that is left out of it by about 4 meV, on average.", "The bands have a gap of 0.94 eV, against a gap of 0.60 eV in r²SCAN with spin–orbit coupling. HSE06 was made self-consistent on a thin k-mesh, which can widen a narrow gap by about 0.05 eV.", "Within 0.3 eV of their bottom, the conduction bands have minima at Γ (one valley).", "The undoped values hang on the gap, and the coefficient above all on the assumption that electrons and holes have the same relaxation time. At 600 and 900 K they hold only for a perfect crystal, since a real one's defects can outnumber so few carriers. At 600 K the coefficient can be tens of μV/K off, since the sums count no state over 18 kT from the Fermi level. At 300 K the gap is too wide for the sums to give them.", "A null Seebeck coefficient at one doping is where the Fermi level would lie over 0.5 eV beyond the gap, which wasn't calculated.", "The highest power factor is sought among the dopings of 10¹⁷ to 10²¹ per cm³ that give the coefficient the carriers' own sign, and leave the Fermi level within 0.5 eV of the gap. At 900 K it is still rising at one of those limits. At 900 K its coefficient is under 100 μV/K in size, so the carriers' own conduction of heat would leave a poor thermoelectric.", "The remaining notes are on the crystal's structure and ground state.", "At its size, the gap in r²SCAN+rVV10 is typically 20 to 40% too narrow, by our tests, and can be under half the real one."]}, "run_times": {"this_property": ["r²SCAN single point, 2 runs (8 atoms): 10 s (75 k-points) and 10 s (200 k-points) on 4 vCPUs.", "r²SCAN single point with band energies, 2 runs (8 atoms, 147 k-points): 10 s (bands at 3 k-points) and 20 s (bands at 70 k-points) on 4 vCPUs (Intel Xeon Platinum 8488C).", "r²SCAN+SOC single point with band energies, 5 runs (8 atoms, 5×5×5 k-mesh): from 13 s (bands at 5 k-points) to 35 s (bands at 87 k-points) on 16 vCPUs (AMD EPYC), summing to 1.9 min.", "r²SCAN+SOC single point with band energies (8 atoms, 5×5×5 k-mesh, bands at 2 k-points): 37 s on 4 vCPUs (AMD EPYC).", "Gaussian-process model of a hybrid's correction to the bands, 3 runs: 1 s each on 4 vCPUs (AMD EPYC), summing to 3 s.", "HSE06+SOC single point with band energies, 2 runs (8 atoms, 16 k-points, light settings): 3.3 min (bands at 16 k-points) and 3.7 min (bands at 21 k-points) on 16 vCPUs (AMD EPYC).", "BoltzTraP2, band interpolation and Boltzmann transport (8 atoms, 10 bands, 183 irreducible k-points): 7 s on 4 vCPUs (AMD EPYC).", "BoltzTraP2, band interpolation and search for valleys (8 atoms, 10 bands, 183 irreducible k-points): 7 s on 4 vCPUs (AMD EPYC).", "Together these used 2.5 vCPU-hours."]}}